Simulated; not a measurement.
{"formula": "ZrPd6Au", "space_group": "P4/mmm", "property": "optical response and colour of a metal", "method": {"name": "r²SCAN", "program": "dft", "known_error": "In our tests on 21 metals, its reflectance near 633 nm missed the measured one by 4 percentage points in the median, but by 19 to 28 in copper, TiN and AuAl₂, and in an earlier test by 38 in VN."}, "notes": ["The spectrum is that of independent particles, without local fields or spin–orbit coupling. The free electrons' damping isn't calculated, but taken as 0.1 eV. The transitions between bands are smeared by 0.1 eV, and their lifetimes, which would smooth peaks and dips, are left out.", "A reflectance is a flat surface's at normal incidence, and the colour is that of its mirror reflection in daylight. They and ε are means over polarisations. The film is free-standing and has that mean ε, and the sunlight is AM1.5G. The sphere is far smaller than the wavelength, and a value for a range is a mean over photon energy.", "The lowest plasmon is taken as the first energy at which ε₁ rises through zero with an ε₂ under 2, or under 5 if that zero is sharp. The strongest peak of energy loss can lie far higher. Over 8 eV ε₁ often grazes zero, so the plasmon can be many eV wide, and another zero could have counted. Its energy hasn't been tested against measurement."], "values": {"unscreened_plasma_energy_of_free_electrons_eV": 4.5, "least_unscreened_plasma_energy_over_polarisations_eV": 3.94, "polarisation_of_plasmon_and_onset": "across c", "lowest_plasmon_eV": 8.81, "interband_onset_eV": null, "reflectance_percent": {"450 nm": 62, "550 nm": 58, "633 nm": 55, "650 nm": 55}, "permittivity_at_633_nm": {"ε1": 7.8, "ε2": 27}, "interband_ε2": {"0.5 eV": 50, "0.75 eV": 37, "1 eV": 45, "1.25 eV": 25, "1.5 eV": 18, "2 eV": 27, "3 eV": 17, "5 eV": 6.2}, "colour_CIELAB": {"L*": 81, "a*": -1, "b*": -4, "C*": 4}, "sunlight_absorbed_by_an_opaque_piece_percent": 40, "daylight_through_a_10_nm_film_percent": 15, "width_of_hyperbolic_range_eV": 0.0, "absorption_of_a_small_sphere_in_water_um2_per_um3": {"400 to 700 nm": 10, "700 to 1350 nm": 5.3}, "mean_interband_ε2_from_800_to_2500_nm": 34}, "structure": {"cell": {"a": 5.617, "c": 4.005}, "sites": [["Zr", "1a", 0, 0, 0], ["Pd", "2f", 0, 0.5, 0], ["Pd", "4k", 0.248, 0.248, 0.5], ["Au", "1c", 0.5, 0.5, 0]], "relaxed_in": "r²SCAN", "starting_structure": "a calculated one from the Alexandria database"}, "ground_state": {"method": "r²SCAN", "program": "dft", "energy_above_hull_meV_per_atom": 1, "magnetic_order": "none"}, "notes_on_the_results": {"notes": ["The free electrons' plasma energy is 4.50 eV (4.8 across c and 3.9 along c). The plasmon is given for light polarised across c, where the crystal conducts best. That polarisation's ε₁ first rises through zero at 1.41 eV, but with an ε₂ of 18 that is too damped to count as a plasmon. The lowest zero that is sharp, or has little loss, is the plasmon at 8.81 eV.", "Up to 8 eV, the mean ε₂ of the transitions between bands has a local peak of 29 at 2.3 eV. For light polarised across c, the ε₂ of the transitions between bands is already over 1 at 0.3 eV, the lowest energy that is looked at, so no onset is given. A clear window, in which it stays under 1 just above the plasmon, is looked for only where the plasmon lies under 5 eV.", "At 633 nm, depending on the polarisation, it reflects 56% across c and 53% along c, a contrast of 2 points by the unrounded values.", "Between 0.5 and 5 eV, a small sphere of it in water absorbs with its most prominent peak at 1.47 eV, where its cross-section for each volume is 7.7 μm² per μm³ and ε is 2.8 + 18i for the polarisation that absorbs most. By 5 eV that cross-section has risen further, to 86. The sphere's plasmon needs ε₁ near −3.5 and a small ε₂.", "From 0.67 eV to 1.06 eV, ε₁ is negative for one polarisation and positive for another, and that is the widest of several such stretches. But to count as hyperbolic it has to be larger in size than ε₂ in both, and no such range is 0.05 eV wide. Within that stretch it comes nearest at 0.78 eV, where ε is −14 + 43i across c and 13 + 40i along c."]}, "run_times": {"this_property": ["r²SCAN single point with independent-particle optics (8 atoms, 448 k-points, 74 empty bands, k·p interpolation between the k-points): 67 min on 4 vCPUs (AMD EPYC)."]}}